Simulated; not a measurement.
{"material": "amorphous As₃₁Ge₃₁S₃₈", "nominal_atomic_percent": {"As": 31.0, "Ge": 31.0, "S": 38.0}, "how_its_cells_were_made": "A learned potential (a NEP) cooled 6 melts of about 100 atoms (starting temperature 1200 K) at 0.7 K/ps, under 0.3 GPa, and another, PET-MAD, annealed them. VASP, in r²SCAN+rVV10 without spin, then relaxed each glass's atoms and volume at 0 K. The melts were cooled under a load, which was chosen to bring six trial glasses near their measured densities. So fast a quench leaves more disorder than a real glass has, and the composition may really crystallise or unmix.", "cells": 6, "density": {"method": "The volume that VASP's r²SCAN+rVV10 gave after the learned potential's quench.", "known_error": "It was about 4% under the measured density in 32 chalcogenide glasses and films.", "g_per_cm3": 3.84}, "thermal_conductivity": {"method": "Calculated by the harmonic theory of Allen and Feldman, in r²SCAN+rVV10 without spin, by our plane-wave PAW DFT code. That relaxed each cell's atoms again at its volume, to 0.003 eV/Å, and found its force constants by perturbation theory, at 300 eV and Γ. They were interpolated to 4×4×4 wavevectors, with the long-ranged forces of the Born charges. Those forces are left out in cell 5, where the filled and empty levels at that k-point, which may be a defect's, lie within 0.5 eV, and the levels there are smeared by 0.05 eV. A mode's diffusivity sums its couplings to the others by the heat flux, and we gave that sum's delta function a Gaussian's standard deviation of 0.55 to 0.57 meV, which is four spacings of the lower half of the modes. The modes have Bose–Einstein statistics, and the structure is frozen at every temperature. Anharmonicity, the long free paths of sound waves, any electrons' heat and a film's interfaces are left out.", "known_error": "It usually reads low, and it failed its check on changes. For about 35 chalcogenide glasses and films at room temperature, it gave a median of about 0.75 of the measured value, and 0.6 to 1.15 for eight in ten. Most bulk selenides read about 0.7, as did Ge₂Sb₂Te₅, the best-measured film, while one laboratory's films and two Te-rich glasses mostly read high. It followed the changes among bulk Ge–Ga–Se glasses, but among like tellurides it did worse than assuming none. Other temperatures are unchecked, and many such glasses soften or crystallise below 600 K.", "numerical_tests": "In tests on about ten chalcogenide cells, another k-point moved the value at 300 K by up to 4%, and the recommended 500 eV by about 1% at most. Leaving out the Born charges' forces lowered it by 2 to 6%. VASP's force constants, with our own sum, gave 7% more in one cell. Twice the atoms moved GeSe₂'s by −1 ± 3%.", "at_300_k_w_per_m_k": 0.215, "its_standard_error_over_the_cells": 0.006, "by_cell_at_300_k_w_per_m_k": {"1": 0.215, "2": 0.19, "3": 0.215, "4": 0.231, "5": 0.217, "6": 0.224}, "thermal_diffusivity_at_300_k_mm2_per_s": 0.142, "by_temperature_w_per_m_k": {"100 K": 0.183, "150 K": 0.2, "200 K": 0.208, "250 K": 0.213, "300 K": 0.215, "400 K": 0.218, "500 K": 0.219, "600 K": 0.22}}, "minimum_thermal_conductivity": {"method": "Cahill and Pohl's formula, for comparison, with the speeds of sound from Voigt's averages of VASP's r²SCAN+rVV10 elastic constants. For those a learned potential proposed how the ions follow a strain.", "known_error": "It reads high. For about 35 chalcogenides, the value at 300 K was a median 1.3 times the measured one, and 1.1 to 2.1 for eight in ten. Such cells' Young's moduli average about 14% under the measured ones, so the speeds are probably a little low.", "longitudinal_and_transverse_speeds_km_per_s": [3.18, 1.79], "at_300_k_w_per_m_k": 0.43, "at_high_temperature_w_per_m_k": 0.44}, "thermodynamics": {"method": "Our harmonic sums over the same r²SCAN+rVV10 modes of our DFT code, at constant volume.", "known_error": "They weren't checked against measurements. They leave out anharmonicity, expansion, the glass transition and the configurational entropy.", "heat_capacity_j_per_g_k": {"100 K": 0.248, "150 K": 0.318, "200 K": 0.358, "250 K": 0.38, "300 K": 0.394, "400 K": 0.409, "500 K": 0.417, "600 K": 0.421}, "vibrational_entropy_at_300_k_j_per_k_and_mole_of_atoms": 33.5, "zero_point_energy_mev_per_atom": 35.7}, "vibrations": {"method": "Our sums over the same harmonic r²SCAN+rVV10 modes and Allen–Feldman diffusivities of our DFT code, with the cells pooled. A participation ratio is 1 where all atoms share a mode's energy equally.", "known_error": "They weren't checked against measurements. In four cells of various glasses, VASP's wavenumbers agreed within about 5 cm⁻¹ (root mean square). So small a cell describes the lowest band poorly, and overstates a localised mode's participation ratio.", "columns": ["per cent of the modes", "their mean diffusivity in mm²/s", "per cent of the conductivity at 300 K", "their mean participation ratio at Γ", "per cent of the infrared intensity at Γ, by the Born charges of cells 1, 2, 3, 4 and 6"], "by_wavenumber_per_cm": {"0 to 50": [7.8, 0.477, 28.5, 0.42, 1.0], "50 to 100": [18.6, 0.267, 37.7, 0.48, 3.5], "100 to 150": [18.0, 0.147, 19.8, 0.43, 6.4], "150 to 200": [11.3, 0.065, 5.3, 0.25, 7.0], "200 to 250": [14.0, 0.032, 3.1, 0.15, 8.0], "250 to 300": [8.5, 0.022, 1.3, 0.1, 14.3], "300 to 350": [8.7, 0.029, 1.6, 0.09, 26.2], "350 to 400": [10.6, 0.038, 2.4, 0.1, 28.3], "400 to 450": [2.5, 0.017, 0.2, 0.07, 5.2]}}, "dielectric_response": {"method": "Perturbation theory in r²SCAN+rVV10 by our DFT code, on one shifted k-point, with the ions' part from the harmonic modes at Γ. One soft mode can dominate that part in a cell, so these are medians over cells 1, 2, 3, 4 and 6.", "known_error": "These weren't checked against measurements, and defect levels in a quenched cell's gap can inflate them. In 99 chalcogenide cells the electronic constant was a median 6% above that of a method in VASP, and the static one 9%. In cells 1, 2, 3 and 6, the program warned that the k-points may be too few for this response.", "electronic_dielectric_constant": 9.34, "static_dielectric_constant": 13.5, "mean_born_charges_e": {"As": 0.04, "Ge": 2.18, "S": -1.82}}, "run_times": ["r²SCAN+rVV10 relaxation, perturbation theory with a field and Allen–Feldman sums in our DFT code, 5 runs (97 to 103 atoms): 499 to 748 s each on 16 vCPUs (AMD EPYC).", "r²SCAN+rVV10 relaxation, perturbation theory and Allen–Feldman sums in our DFT code (97 atoms): 557 s on 16 vCPUs (AMD EPYC)."]}